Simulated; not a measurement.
{"formula": "Ca2InCl5", "space_group": "Cmcm", "property": "spin–orbit splittings at the band edges", "method": {"name": "r²SCAN with spin–orbit coupling", "program": "dft", "known_error": "In our tests on 11 semiconductors with no atom heavier than tellurium, r²SCAN's split-off energies were typically 5% under the measured ones (in Carrier and Wei, arXiv:cond-mat/0403409), while its gaps are usually too narrow, and its spin splittings have had only one test against measurement (Sakano et al., arXiv:1205.3005)."}, "notes": ["The bands, and so the gap, were made self-consistent with spin–orbit coupling, with no atom moved.", "The crystal has an inversion, which with time reversal keeps every level twofold, so no band's spins are split.", "Coordinates of k are in the reciprocal axes of the conventional cell.", "The remaining notes are on the crystal's structure and ground state.", "The gap of a halide in r²SCAN+rVV10 is typically 25 to 35% too narrow, by our tests."], "structure": {"cell": {"a": 5.421, "b": 12.534, "c": 13.43}, "sites": [["Ca", "8f", 0, 0.1468, 0.0609], ["In", "4c", 0, 0.4593, 0.25], ["Cl", "4c", 0, 0.2271, 0.25], ["Cl", "8f", 0, 0.0566, 0.623], ["Cl", "8f", 0, 0.3412, 0.5354]], "relaxed_in": "r²SCAN+rVV10", "starting_structure": "a calculated one from the Alexandria database"}, "values": {"r²SCAN_gap_without_the_coupling_eV": 3.89, "r²SCAN_gap_with_the_coupling_eV": 3.86, "valence_top_at": "near k = (0.51, 0.08, 0.04)", "conduction_bottom_at": "Γ", "valence_spin_splitting_meV": 0, "valence_spin_splitting_coefficient_α_eV_Å": 0, "conduction_spin_splitting_meV": 0, "conduction_spin_splitting_coefficient_α_eV_Å": 0}, "ground_state": {"method": "r²SCAN+rVV10", "program": "dft", "energy_above_hull_meV_per_atom": 34, "magnetic_order": "none"}, "notes_on_the_results": {"notes": ["Without the coupling, neither edge is a threefold level that lies clear of the other bands, so no split-off energy is given."]}, "run_times": {"this_property": ["r²SCAN single point, 2 runs (16 atoms): 13 s (24 k-points) and 22 s (80 k-points) on 4 vCPUs (Intel Xeon).", "r²SCAN single point with band energies, 2 runs (16 atoms, 24 k-points): 13 s (bands at 40 k-points) and 17 s (bands at 55 k-points) on 16 vCPUs (Intel Xeon).", "r²SCAN+SOC single point with band energies (16 atoms, 24 k-points, with a search for the band edges over many further k-points): 32 s on 16 vCPUs (Intel Xeon).", "Together these used 19 vCPU-minutes."]}}